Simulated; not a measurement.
{"formula": "CoIrF6", "space_group": "R-3", "property": "electronic permittivity and Born charges", "method": {"name": "HSE06 perturbation theory, with the ions held, on the structure from r²SCAN+U (U = 2.3 eV on Co), in its magnetic order and averaged over that order's domains", "program": "dft", "known_error": "In our tests of HSE06 on 15 magnetic insulators, beside four in which it gave no value or didn't finish, the electronic permittivity was typically 6% from the measured one, and no crystal's mean error was much over 10%, except in two compounds of Eu, whose values were 20 and 51% too high, but no tested crystal had a moment on a 4d or 5d metal."}, "notes": ["The indices and the reflectance, at normal incidence, hold well below the gap and above the vibrations, and the polarisability is by Clausius and Mossotti's relation. A single permittivity is a mean over directions, and the single index and the reflectance follow from the mean electronic permittivity. The principal indices are listed lowest first, and the birefringence is their spread.", "Tensors have x along a and y in the plane of a and b, and a Born tensor is that of the atom at its site's listed position, with a row for each direction of the field.", "The structure's stability wasn't tested in HSE06.", "The values leave out spin–orbit coupling.", "The remaining notes are on the crystal's structure and ground state.", "With spin–orbit coupling a gap in r²SCAN+U is usually too narrow, so it needn't be nearer the real one than the gap without.", "The magnetic orders were compared without spin–orbit coupling, which is strong on Ir, and can change which is lowest.", "r²SCAN+U can choose the wrong magnetic order, or give one to a crystal that really has none."], "caution": "Some of these results are doubtful; see the notes after them.", "values": {"electronic_permittivity": 2.88, "refractive_index": 1.7, "principal_refractive_indices": [1.687, 1.687, 1.717], "birefringence": 0.03, "reflectance_below_the_gap": 0.067, "electronic_polarisability_Å3_per_formula_unit": 9.16, "electronic_permittivity_tensor": [[2.85, 0, 0], [0, 2.85, 0], [0, 0, 2.95]], "born_charges_e": [{"site": "Co", "mean": 2.52, "tensor": [[2.39, 0.44, 0], [-0.44, 2.39, 0], [0, 0, 2.78]]}, {"site": "Ir", "mean": 3.8, "tensor": [[3.76, -0.35, 0], [0.35, 3.76, 0], [0, 0, 3.87]]}, {"site": "F", "mean": -1.05, "tensor": [[-1.45, -0.31, 0.79], [-0.28, -0.6, 0.26], [0.78, 0.27, -1.11]]}]}, "structure": {"cell": {"a": 5.02, "c": 13.694}, "sites": [["Co", "3a", 0, 0, 0], ["Ir", "3b", 0, 0, 0.5], ["F", "18f", -0.0098, 0.3477, 0.7512]], "relaxed_in": "r²SCAN+U (U = 2.3 eV on Co)", "starting_structure": "a calculated one from the Open Quantum Materials Database"}, "ground_state": {"method": "r²SCAN+U", "program": "dft", "energy_above_hull_meV_per_atom": 0, "magnetic_order": "antiferromagnetic"}, "notes_on_the_results": {"notes": ["Where the gap without exact exchange is narrow or closed, as it is here, HSE06's electronic permittivity can be far off.", "The remaining notes are on the crystal's structure and ground state.", "In its magnetic order, a distortion strains the crystal by up to 1.2% and shifts atoms by up to 0.03 Å, which is averaged out in the structure that is given.", "The crystal has moments on Ir, which has no U, and in our tests on such compounds the gap in r²SCAN+U was typically a third of HSE06's."]}, "run_times": {"this_property": ["HSE06 single point (16 atoms, 48 k-points, spin-polarised): 9.5 min on 16 vCPUs (AMD EPYC).", "HSE06 DFPT permittivity and Born charges with their ground state (16 atoms, 48 k-points, further k-points of its own for the field's response, spin-polarised): 5.1 min on 32 vCPUs (AMD EPYC).", "Together these used 5.3 vCPU-hours."]}}